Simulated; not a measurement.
{"formula": "Ti4Sb2AsP", "space_group": "P-3m1", "property": "electric field gradients and quadrupole couplings", "method": {"name": "r²SCAN", "program": "dft", "known_error": "In our tests on 74 crystals, 83 quadrupole couplings of various elements lay typically 10% from the measured ones, and within 25% four times in five, though small ones can be far off."}, "notes": ["The gradients are for atoms at rest. Vzz is the tensor's principal value of largest size. A coupling is the size of eQVzz/h, for the isotope's tabulated quadrupole moment Q (Stone, IAEA, INDC(NDS)-0833, 2021). A site's number counts its element's sites in the structure's order.", "Spin–orbit coupling is left out, which can move the gradients at and beside Sb. In our tests it moved some heavy elements' by next to nothing, and Bi's in Bi₂Se₃ by over half."], "caution": "Some of these results are doubtful; see the notes after them.", "values": {"sites": {"Ti1": {"Vzz_1e21_V_per_m2": -1.03, "asymmetry": 0.0, "isotope": "49Ti", "quadrupole_coupling_size_MHz": 6.17, "highest_NQR_line_MHz": 1.32}, "Ti2": {"Vzz_1e21_V_per_m2": -0.92, "asymmetry": 0.0, "isotope": "49Ti", "quadrupole_coupling_size_MHz": 5.52, "highest_NQR_line_MHz": 1.18}, "Sb": {"Vzz_1e21_V_per_m2": -7.88, "asymmetry": 0.0, "isotope": "121Sb", "quadrupole_coupling_size_MHz": 104, "highest_NQR_line_MHz": 31.1}, "As": {"Vzz_1e21_V_per_m2": 2.01, "asymmetry": 0.0, "Vzz_axis": "along c", "isotope": "75As", "quadrupole_coupling_size_MHz": 15.1, "highest_NQR_line_MHz": 7.55}, "P": {"Vzz_1e21_V_per_m2": 0.85, "asymmetry": 0.0}}}, "structure": {"cell": {"a": 3.691, "c": 12.591}, "sites": [["Ti", "2d", "1/3", "2/3", 0.109], ["Ti", "2d", "1/3", "2/3", 0.4017], ["Sb", "2d", "1/3", "2/3", 0.7461], ["As", "1a", 0, 0, 0], ["P", "1b", 0, 0, 0.5]], "relaxed_in": "r²SCAN", "starting_structure": "a calculated one from the Open Quantum Materials Database"}, "ground_state": {"method": "r²SCAN", "program": "dft", "energy_above_hull_meV_per_atom": 3, "magnetic_order": "none"}, "notes_on_the_results": {"notes": ["By Löwdin's projections, As's p orbital along the axis of Vzz holds 1.32 electrons, and the two across it 1.33 each on average. These counts move charge from anions to cations, so they compare only between sites with like neighbours, and to about 0.03 electron. In our tests an imbalance of under 0.2 electron followed the gradient poorly.", "At Ti1, Ti2, Sb and P, a coarser mesh of k-points may change the gradient by up to a quarter, or by 0.04 × 10²¹ V/m² where it is small."]}, "run_times": {"this_property": ["r²SCAN single point with electric field gradients, 2 runs (8 atoms): 8 s (1,445 k-points) and 16 s (3,388 k-points) on 16 vCPUs (AMD EPYC).", "r²SCAN single point (8 atoms, 784 k-points): 23 s on 4 vCPUs (AMD EPYC).", "Together these used 7.9 vCPU-minutes."]}}